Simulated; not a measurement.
{"formula": "CuAu6Zn2", "space_group": "C2/m", "property": "orbital make-up of the electronic states", "method": {"name": "r²SCAN, with Löwdin's projections of the states", "program": "our DFT code", "known_error": "In our tests on 61 crystals, our DFT code and VASP agreed within 0.05 eV on a centre and 1 point on a share nine times in ten, but another choice of orbitals often changes a share by 10 to 60% of itself, and typically moves a centre by 0.1 eV, or by 0.3 for an early metal's d and 0.7 for a metal's p."}, "notes": ["Our DFT code projects the states on free atoms' orbitals, made orthogonal by Löwdin's method, and our own script averages over energy, so counts and shares are approximate.", "A shell's centre is the mean energy of the middle 80% of its filled states, over all its element's atoms, and its marks are the means around their 10% and 90% points. Its count includes its share of the bonds, so a formally empty shell has one too.", "In our tests against measurement (in arXiv:1505.05245 and arXiv:2007.11150), r²SCAN put the d states of Zn and Cd 1.6 to 3.2 eV too high.", "Energies are from the Fermi level, and states are counted down to −12 eV, or −17 for Zn 3d. A shell may have gaps between its marks, so its centre is a mean and needn't be a level. Weight in a distant band can pull a mark far out, and the centre too.", "Densities of states are of both spins, and are converged to about 5%, except beside narrow peaks and in dips. Those at the Fermi level are averaged over about 0.1 eV, so beside a steep edge they take in its tail.", "These states are calculated without spin–orbit coupling, which would split Au 5d."], "caution": "Some of these results are doubtful; see the notes after them.", "values": {"filled_shells": {"Cu 3d": {"electrons_per_atom": 9.8, "centre_eV": -2.56, "lower_mark_eV": -4.5, "upper_mark_eV": -1.9}, "Au 5d": {"electrons_per_atom": 9.8, "centre_eV": -4.78, "lower_mark_eV": -6.7, "upper_mark_eV": -2.8}, "Zn 3d": {"electrons_per_atom": 10.0, "centre_eV": -7.77, "lower_mark_eV": -8.0, "upper_mark_eV": -6.7}}, "states_at_the_fermi_level_per_eV_per_atom": 0.24, "mean_states_per_eV_per_atom_in_ranges_from_the_fermi_level": {"−1.5 to 0 eV": 0.29, "−0.3 to 0 eV": 0.24, "0 to 0.3 eV": 0.24, "0 to 1.5 eV": 0.26}, "shares_at_the_fermi_level_percent": {"Au 5d": 18, "Cu 3d": 4, "the rest": 77}, "states_at_the_fermi_level_per_eV_per_atom_of_its_element": {"Cu 3d": 0.09, "Au 5d": 0.065, "Zn 3d": 0.005}}, "structure": {"cell": {"a": 8.766, "b": 4.083, "c": 8.447, "beta": 106.21}, "sites": [["Cu", "2a", 0, 0, 0], ["Au", "4i", -0.0006, 0, 0.3134], ["Au", "4i", 0.3329, 0, 0.4393], ["Au", "4i", 0.3438, 0, 0.0912], ["Zn", "4i", 0.3272, 0, 0.7709]], "relaxed_in": "r²SCAN", "starting_structure": "a calculated one from the Alexandria database"}, "ground_state": {"method": "r²SCAN", "program": "our DFT code", "energy_above_hull_meV_per_atom": 11, "magnetic_order": "none"}, "notes_on_the_results": {"notes": ["Within 1.5 eV of the Fermi level the density of states, per eV and atom and averaged over about 0.1 eV, is highest (0.36) at the lower end of that range. Within 1.5 eV of the Fermi level it is lowest (0.23) at the upper end of that range.", "The rest of the states lies in shells that aren't named, such as most elements' outer s, or in no orbital, as between the atoms. At the Fermi level it is so large that the named shells are a poor description. Most metals' empty p shells aren't projected on, so their neighbours' counts and shares take in part of that weight.", "The remaining notes are on the crystal's structure and ground state.", "Another structure of this formula, one from Alexandria in space group P4_2/mnm, lies 8 meV per atom below the crystal."]}, "run_times": {"this_property": ["Our DFT code, r²SCAN single point with density of states (9 atoms, 500 k-points, 2,592-point k-mesh for the density of states): 84 s on 16 vCPUs (Intel Xeon)."]}}